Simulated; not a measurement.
{"material": "amorphous SiO₂/largely crystalline HfO₂ with an oxide layer of 50% Nd and 50% U, at 3.6×10¹⁴ cations/cm²", "family": "thinner and thicker dipole layers between amorphous silica and largely crystalline hafnia", "design": {"dopant": "U", "codopant": "Nd", "share": 50, "cations": 4}, "added_cations_1e14_per_cm2": {"Nd": 1.81, "U": 1.81}, "method": "Learned potentials made this structure. NEP89 quenched the two films, and PET-MAD relaxed them, and then, with every mass set to 25 u, melted the middle of the stack at 5000 K, held it at 3200 K for 4.5 ps, cooled it to 1400 K in 9 ps and then to 100 K, and relaxed it. r²SCAN in our DFT code at 500 eV (PAW, Γ point, dipole correction) then relaxed it for up to 12 steps, towards 0.12 eV/Å. Atoms tagged 0 stayed where the potentials put them, and those tagged 2 moved as one body. The undoped stacks' and crystalline oxides' values were calculated beforehand in our DFT code, with the same PAW files. A threshold shift is the vacuum step of a blank, which is the same stack with a layer of HfO₂, less this stack's. The learned potential is poor for open 4f shells, so it melted La in place of Nd, and only the DFT relaxation tells the two apart. There Nd is trivalent, with its 4f electrons held in the core, so their levels are left out of the gap. The blank's layer has as many cations as this one. What HSE06 adds to the blank is taken from a blank with eight. No cell was tested for whether bonds still join the silica to the hafnia.", "check_against_measurements": "At this dose the method failed its check. With La, Al and Y, mean shifts from the blank were 0.165 V off, where predicting no shift gives 0.166, though the three came out in the measured order. From the stack with no layer, which wasn't the check's zero, they were 0.05 V off. The measured values were interpolated or scaled from other doses, and the other elements and quantities are unchecked at this one. No measured shift was compared for Nd. No measured shift was compared for U.", "limits": "There is no silicon channel, gate metal or fixed charge, and the layer was put at the interface by hand. The potentials have no explicit long-range electrostatics. PET-MAD's energies favour large dipoles more than r²SCAN's do, so it probably exaggerates differences between layers. The slab's free faces can set its gap. The melt's height is fixed by an assumed volume for each oxide, which the added thickness mostly repeats.", "note": "This is one small glass. Its step scatters from glass to glass by 0.6 to 1.2 V, depending on the layer, so only the mean of many is a prediction. A state's shares are as our DFT code divides it among the atoms, and another division would give other shares.", "caution": "Some of these results are doubtful; see the notes after them.", "zero_of_the_shifts": "The blank only adds HfO₂ to HfO₂, which should shift nothing, yet its vacuum step lies 0.21 ± 0.05 V from that of the stack with no layer, for an unknown cause. So the zero of these shifts is unsure by about that much, and those from the blank were mostly more negative than the measured ones.", "threshold_shift_of_all_cells_V": {"mean": -0.228, "standard_error": 0.063, "cells": 125, "mean_from_the_stack_with_no_layer": -0.016}, "r2SCAN": {"vacuum_step_hafnia_less_silica_eV": 0.035, "slab_gap_eV": 1.226, "highest_filled_state_shares": {"Si": 0.0, "O": 0.96, "Hf": 0.04, "Nd": 0.0, "U": 0.0}, "lowest_empty_state_shares": {"Si": 0.0, "O": 0.09, "Hf": 0.0, "Nd": 0.0, "U": 0.91}, "threshold_shift_V": -0.966, "largest_force_left_eV_per_angstrom": 0.082, "dopants": {"Nd": {"effective_coordination_number": 5.88, "oxygen_bond_angstrom": 2.453, "share_of_its_oxygens_on_Si": 0.86, "share_of_its_oxygens_on_Hf": 0.5}, "U": {"effective_coordination_number": 4.27, "oxygen_bond_angstrom": 1.998, "share_of_its_oxygens_on_Si": 0.0, "share_of_its_oxygens_on_Hf": 0.88}}, "Si_O_Si_bridges": 39, "oxygens_on_one_Si": 17, "O_O_bonds": 0}, "structure_from_the_learned_potentials": {"cell_angstrom": [10.5, 10.5, 28.0], "elements": "Si O Si O O Si Si O Si O O O O Si O Si O O O O Si O Si O O Si Si Si O O O O Si O O Si O O O Si O O O Si O Si O O O O O O O Si Si O O O O O O O Si Si Si O Si O O Si O O O Hf O O O Hf Hf O Hf O O O O O O O O O O Hf O O O Hf O O O Hf O O O O O Hf O O O Hf O Hf O Hf Hf O Hf O O O O O Hf Hf O Hf Hf O O O Hf O Hf Hf O O Hf O O O Hf O Hf Hf O Nd O O O Nd U U O O O O O", "tags": "0000110001101111111110100001111010101101010011010100110011100000000011001221112122121221222111111121221122212212212212111222111122122112212221111111111111111", "positions_angstrom": [[4.75, 7.036, 8.525], [2.42, 5.132, 5.779], [0.911, 1.338, 6.044], [9.968, 1.146, 5.275], [9.421, 5.412, 12.449], [7.241, 5.572, 9.164], [4.015, 5.354, 6.157], [6.361, 6.863, 8.735], [9.177, 10.267, 5.708], [10.141, 8.402, 9.54], [4.86, 8.04, 12.927], [8.077, 5.046, 7.878], [0.636, 4.983, 14.542], [2.729, 0.375, 14.618], [6.406, 4.289, 9.764], [3.487, 7.101, 12.974], [2.856, 4.686, 10.286], [8.176, 9.257, 11.26], [5.711, 0.901, 9.964], [2.147, 8.705, 9.355], [1.502, 4.58, 9.364], [4.184, 5.686, 7.766], [3.187, 8.573, 10.613], [8.884, 2.545, 7.99], [4.571, 6.675, 5.368], [6.017, 2.934, 6.132], [1.333, 4.062, 6.372], [6.182, 7.695, 13.863], [2.507, 7.714, 11.839], [7.376, 7.034, 12.915], [3.764, 9.966, 11.117], [9.097, 10.41, 7.348], [9.788, 5.671, 14.022], [2.568, 8.235, 5.388], [2.337, 3.523, 12.68], [8.727, 3.839, 7.016], [10.5, 9.859, 11.886], [6.931, 9.117, 14.063], [7.56, 3.459, 5.927], [7.947, 5.849, 11.982], [10.188, 4.301, 6.379], [7.109, 2.272, 11.615], [1.618, 2.688, 5.538], [0.97, 7.788, 8.74], [1.089, 6.173, 9.009], [9.592, 9.554, 10.555], [4.386, 8.223, 7.464], [6.903, 4.637, 12.292], [6.209, 0.022, 7.384], [9.71, 0.585, 9.756], [0.701, 8.116, 7.206], [10.209, 9.089, 5.187], [0.549, 3.537, 10.125], [3.408, 4.311, 11.767], [6.171, 10.5, 5.754], [0.667, 1.459, 7.644], [8.109, 6.123, 10.406], [4.688, 3.3, 11.544], [4.254, 7.48, 9.974], [5.818, 1.536, 5.292], [7.659, 10.104, 5.178], [1.819, 3.884, 7.894], [4.148, 8.184, 5.842], [5.887, 1.155, 8.493], [1.2, 8.951, 5.902], [4.926, 4.071, 5.739], [9.696, 1.158, 8.234], [5.078, 9.391, 5.252], [9.986, 7.292, 14.042], [6.25, 3.574, 11.226], [1.77, 10.483, 5.914], [5.759, 2.565, 7.702], [2.208, 5.786, 16.953], [4.378, 2.592, 22.398], [0.378, 9.596, 20.81], [1.288, 3.018, 16.813], [3.974, 10.246, 18.791], [5.051, 1.792, 15.875], [7.044, 7.842, 21.295], [6.942, 0.725, 19.231], [4.381, 6.091, 22.397], [3.235, 0.843, 22.82], [5.859, 0.334, 16.881], [5.677, 7.841, 22.767], [3.522, 3.438, 15.532], [0.38, 6.094, 20.809], [5.628, 9.595, 20.811], [2.285, 9.447, 14.124], [0.425, 4.342, 22.764], [8.154, 2.592, 21.006], [8.156, 6.092, 21.004], [1.688, 3.33, 14.733], [6.98, 7.984, 19.206], [4.242, 0.802, 14.154], [2.903, 0.616, 16.255], [3.09, 3.946, 17.529], [8.82, 2.683, 18.174], [1.224, 0.936, 18.846], [8.484, 4.342, 22.817], [0.246, 2.698, 18.578], [5.626, 2.593, 20.811], [3.236, 7.843, 22.819], [2.498, 8.467, 16.6], [1.693, 7.92, 19.077], [0.375, 2.591, 20.807], [9.63, 2.591, 22.394], [3.234, 4.343, 22.822], [5.022, 7.896, 17.644], [5.676, 4.341, 22.767], [9.633, 9.591, 22.398], [6.564, 3.122, 16.682], [9.629, 6.091, 22.395], [0.428, 0.843, 22.767], [6.377, 2.517, 18.614], [1.793, 4.342, 21.294], [2.906, 9.593, 21.007], [3.888, 6.928, 16.306], [5.629, 6.092, 20.81], [6.81, 4.366, 19.214], [9.996, 2.78, 12.91], [1.62, 1.446, 14.062], [8.487, 0.844, 22.822], [4.38, 9.593, 22.396], [7.043, 0.842, 21.296], [6.359, 2.232, 14.281], [8.952, 9.279, 13.368], [8.312, 4.165, 16.709], [4.576, 5.364, 17.545], [2.904, 2.593, 21.009], [2.907, 6.091, 21.008], [2.36, 10.022, 17.912], [5.676, 0.844, 22.769], [1.793, 0.842, 21.292], [6.185, 6.257, 18.508], [8.283, 0.625, 13.273], [8.155, 9.593, 21.014], [1.795, 7.842, 21.293], [8.535, 4.996, 14.808], [8.486, 7.84, 22.821], [0.427, 7.844, 22.766], [7.042, 4.342, 21.293], [5.533, 6.888, 15.078], [5.815, 9.616, 18.549], [1.007, 8.234, 15.111], [9.037, 2.597, 15.433], [0.956, 1.732, 11.562], [10.028, 4.88, 17.824], [0.021, 7.546, 16.888], [7.527, 5.919, 17.194], [5.748, 0.161, 12.294], [8.2, 2.631, 13.655], [0.646, 6.395, 18.347], [10.189, 9.659, 14.861], [3.971, 5.618, 12.52], [4.443, 2.512, 17.946], [1.72, 4.233, 19.126], [2.786, 6.951, 14.432]]}, "structure_after_r2SCAN": {"cell_angstrom": [10.5, 10.5, 28.0], "elements": "Si O Si O O Si Si O Si O O O O Si O Si O O O O Si O Si O O Si Si Si O O O O Si O O Si O O O Si O O O Si O Si O O O O O O O Si Si O O O O O O O Si Si Si O Si O O Si O O O Hf O O O Hf Hf O Hf O O O O O O O O O O Hf O O O Hf O O O Hf O O O O O Hf O O O Hf O Hf O Hf Hf O Hf O O O O O Hf Hf O Hf Hf O O O Hf O Hf Hf O O Hf O O O Hf O Hf Hf O Nd O O O Nd U U O O O O O", "tags": "0000110001101111111110100001111010101101010011010100110011100000000011001221112122121221222111111121221122212212212212111222111122122112212221111111111111111", "positions_angstrom": [[4.75, 7.036, 8.525], [2.42, 5.132, 5.779], [0.911, 1.338, 6.044], [9.968, 1.146, 5.275], [9.602, 5.56, 12.356], [7.272, 5.599, 9.156], [4.015, 5.354, 6.157], [6.361, 6.863, 8.735], [9.177, 10.267, 5.708], [10.16, 8.425, 9.548], [5.019, 8.115, 12.798], [8.077, 5.046, 7.878], [0.9, 5.198, 14.386], [2.969, 0.541, 14.509], [6.476, 4.311, 9.763], [3.63, 7.197, 12.899], [2.964, 4.722, 10.203], [8.248, 9.366, 11.28], [5.814, 0.924, 9.972], [2.157, 8.723, 9.329], [1.558, 4.599, 9.363], [4.184, 5.686, 7.766], [3.226, 8.642, 10.571], [8.884, 2.545, 7.99], [4.571, 6.675, 5.368], [6.017, 2.934, 6.132], [1.333, 4.062, 6.372], [6.34, 7.814, 13.749], [2.579, 7.806, 11.83], [7.508, 7.086, 12.855], [3.844, 10.028, 11.035], [9.097, 10.41, 7.348], [10.019, 5.848, 13.91], [2.568, 8.235, 5.388], [2.441, 3.585, 12.563], [8.727, 3.839, 7.016], [10.616, 9.931, 11.836], [7.071, 9.25, 13.916], [7.56, 3.459, 5.927], [8.099, 5.92, 11.924], [10.188, 4.301, 6.379], [7.222, 2.286, 11.593], [1.618, 2.688, 5.538], [0.97, 7.788, 8.74], [1.106, 6.18, 9.011], [9.656, 9.61, 10.544], [4.386, 8.223, 7.464], [7.107, 4.664, 12.255], [6.209, 0.022, 7.384], [9.756, 0.625, 9.757], [0.701, 8.116, 7.206], [10.209, 9.089, 5.187], [0.633, 3.56, 10.15], [3.524, 4.382, 11.688], [6.171, 10.5, 5.754], [0.667, 1.459, 7.644], [8.19, 6.176, 10.344], [4.816, 3.381, 11.539], [4.261, 7.499, 9.963], [5.818, 1.536, 5.292], [7.659, 10.104, 5.178], [1.819, 3.884, 7.894], [4.148, 8.184, 5.842], [5.887, 1.155, 8.493], [1.2, 8.951, 5.902], [4.926, 4.071, 5.739], [9.696, 1.158, 8.234], [5.078, 9.391, 5.252], [10.19, 7.47, 13.941], [6.381, 3.602, 11.225], [1.77, 10.483, 5.914], [5.759, 2.565, 7.702], [2.389, 6.076, 16.847], [4.682, 2.948, 22.264], [0.681, 9.952, 20.676], [1.462, 3.296, 16.7], [4.238, 10.517, 18.637], [5.235, 2.024, 15.781], [7.348, 8.198, 21.162], [7.176, 1.078, 19.086], [4.684, 6.447, 22.263], [3.538, 1.199, 22.686], [6.093, 0.585, 16.725], [5.98, 8.197, 22.634], [3.669, 3.663, 15.394], [0.684, 6.45, 20.676], [5.932, 9.951, 20.678], [2.524, 9.607, 14.031], [0.729, 4.698, 22.631], [8.458, 2.948, 20.873], [8.46, 6.448, 20.871], [1.813, 3.466, 14.631], [7.263, 8.309, 19.066], [4.472, 0.963, 14.017], [3.148, 0.851, 16.132], [3.306, 4.221, 17.364], [9.084, 2.989, 18.093], [1.545, 1.278, 18.751], [8.788, 4.698, 22.684], [0.491, 3.008, 18.493], [5.929, 2.949, 20.677], [3.54, 8.199, 22.685], [2.7, 8.728, 16.505], [1.96, 8.245, 18.95], [0.678, 2.947, 20.673], [9.933, 2.947, 22.261], [3.537, 4.699, 22.689], [5.268, 8.193, 17.542], [5.979, 4.697, 22.633], [9.936, 9.947, 22.264], [6.74, 3.422, 16.6], [9.933, 6.447, 22.261], [0.732, 1.199, 22.633], [6.531, 2.853, 18.537], [2.096, 4.698, 21.16], [3.21, 9.949, 20.874], [4.112, 7.212, 16.243], [5.932, 6.448, 20.676], [7.109, 4.693, 19.061], [10.226, 2.941, 13.005], [1.824, 1.565, 13.96], [8.79, 1.2, 22.688], [4.684, 9.949, 22.263], [7.346, 1.198, 21.163], [6.543, 2.408, 14.233], [9.139, 9.431, 13.358], [8.495, 4.452, 16.682], [4.766, 5.655, 17.482], [3.207, 2.949, 20.875], [3.211, 6.447, 20.874], [2.595, 10.289, 17.835], [5.98, 1.2, 22.635], [2.096, 1.198, 21.159], [6.429, 6.585, 18.392], [8.515, 0.792, 13.28], [8.458, 9.949, 20.88], [2.098, 8.198, 21.16], [8.806, 5.183, 14.758], [8.789, 8.196, 22.688], [0.731, 8.2, 22.632], [7.346, 4.698, 21.16], [5.72, 7.067, 15.007], [6.098, 9.927, 18.426], [1.24, 8.413, 15.02], [9.148, 2.786, 15.428], [1.017, 1.813, 11.595], [10.246, 5.208, 17.777], [0.221, 7.793, 16.826], [7.739, 6.247, 17.052], [5.896, 0.206, 12.219], [8.374, 2.783, 13.648], [0.917, 6.685, 18.263], [10.417, 9.831, 14.804], [4.066, 5.702, 12.44], [4.614, 2.776, 17.837], [1.981, 4.579, 18.991], [2.995, 7.118, 14.384]]}, "notes_on_the_results": {"known_limit": "Where our DFT code holds a lanthanide's 4f shell in the core, it uses pslibrary's PAW files with an added f projector. That projector was set by agreement with VASP, so a repeat in VASP isn't wholly independent. "}, "run_times": ["melt and quench of 2 cells with the learned potential PET-MAD, 64 runs (157 atoms): 1,991 to 5,179 s each on 4 vCPUs (AMD EPYC, Intel Xeon).", "r²SCAN relaxation in our DFT code, 126 runs (157 atoms): 367 to 2,082 s each on 16 vCPUs (AMD EPYC, Intel Xeon).", "HSE06 single point in our DFT code, 4 runs (157 atoms): 545 to 947 s each on 16 vCPUs (AMD EPYC)."]}